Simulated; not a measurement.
{"series": "Knocking Al, kicked with one shared ligand, off bare Al(111), along the normal, after a modification (added Cl)", "what_changes": "the coverage, and with it the site", "about": "These values are gathered from the members' own records, and the series may have further members that aren't given here. A pair of members is compared in the methods that have both. The methods disagree on it if two put it in opposite orders, each by more than any stated margin, and it's otherwise too close to tell if one is within that margin. Signs are counted likewise. A percentage is null where the mean size is within the margin. Agreement between methods doesn't show that they're right.", "quantities": [{"quantity": "the least kick that takes it off, in eV", "methods_and_checks": ["Molecular dynamics in r²SCAN in VASP, on few k-points, with each threshold found to within 3%. Where surfaces are compared, each has one site, chosen for its few bonds to the host, and beside a foreign atom if any is. It needn't be the easiest site. A group's atoms all get the same velocity, and the threshold for a recoil of just one of them could be quite different. A sample was searched again in other functionals. Three thresholds in r²SCAN were checked against electron-beam damage. A threshold's largest part is the energy to free an atom, which was checked by 24 elements' cohesive energies, without zero-point or spin–orbit terms. In r²SCAN those are a mean of 0.36 eV (6%) off, and the differences between elements 0.51 eV (25%), of which 94% have the right sign. The three thresholds meet the marks that were set beforehand, but those differences miss theirs, of 20%, so a comparison between elemental solids is rough."], "members": [{"member": "3 in the cell, or 3.6 per nm²: AlCl from atom 51, with 9 bonds to Al", "r²SCAN": 3.8}, {"member": "4 in the cell, or 4.8 per nm²: AlCl from atom 56, with 10 bonds to Al", "note": "Al₂Cl₄ leaves. A weaker kick tears the group apart, so this doesn't show how strongly its leading atom is held. Its own record lists doubts.", "r²SCAN": 4.93}, {"member": "6 in the cell, or 7.3 per nm²: AlCl from atom 56, with 9 bonds to Al", "note": "Its own record lists doubts.", "r²SCAN": 3.43}, {"member": "9 in the cell, or 10.9 per nm²: AlCl from atom 53, with 8 bonds to Al", "r²SCAN": 3.06}, {"member": "12 in the cell, or 14.5 per nm²: AlCl from atom 49, with 9 bonds to Al", "note": "A kick of 10.72 eV lifted a chain or cluster that spans the cell. Every cell is kicked alike, so a lone recoil wouldn't do that, and this cell is too small to give its threshold."}]}, {"quantity": "the frozen removal energy, in eV", "methods_and_checks": ["In VASP, on few k-points. The energy to take the kicked atoms far away with every atom frozen, theirs and the slab's, as single points on the r²SCAN structure. The slab and the free atoms are each neutral, and each the lowest that a few starting spins led to. The other methods start from r²SCAN's electronic states, and only rVV10 has long-range dispersion. Nothing relaxes, so it's more than a desorption energy. It can't be measured."], "members": [{"member": "3 in the cell, or 3.6 per nm²: AlCl from atom 51, with 9 bonds to Al", "r²SCAN": 3.6, "r²SCAN+rVV10": 3.87, "PBEsol": 3.7, "RPBE": 2.72}, {"member": "4 in the cell, or 4.8 per nm²: AlCl from atom 56, with 10 bonds to Al", "note": "Its own record lists doubts.", "r²SCAN": 5.09, "r²SCAN+rVV10": 5.35, "PBEsol": 5.12, "RPBE": 4.08}, {"member": "6 in the cell, or 7.3 per nm²: AlCl from atom 56, with 9 bonds to Al", "note": "Its own record lists doubts.", "r²SCAN": 2.63, "r²SCAN+rVV10": 2.95, "PBEsol": 2.76, "RPBE": 1.73}, {"member": "9 in the cell, or 10.9 per nm²: AlCl from atom 53, with 8 bonds to Al", "r²SCAN": 2.52, "r²SCAN+rVV10": 2.85, "PBEsol": 2.64, "RPBE": 1.62}, {"member": "12 in the cell, or 14.5 per nm²: AlCl from atom 49, with 9 bonds to Al", "r²SCAN": 4.96, "r²SCAN+rVV10": 5.32, "PBEsol": 4.92, "RPBE": 3.76}], "agreement": {"margin": 0.1, "all methods": {"on_each_member's_sign": {"agree": 5, "disagree": 0}, "on_each_pair's_order": {"agree": 8, "disagree": 0, "too_close_to_tell": 2}}, "r²SCAN+rVV10 against r²SCAN": {"on_each_member's_sign": {"agree": 5, "disagree": 0}, "on_each_pair's_order": {"agree": 8, "disagree": 0, "too_close_to_tell": 2}, "mean_difference": 0.308, "mean_absolute_difference_as_percent_of_the_mean_size": 8.2, "mean_absolute_difference_in_changes_between_members_as_percent_of_their_mean_size": 3.5}, "PBEsol against r²SCAN": {"on_each_member's_sign": {"agree": 5, "disagree": 0}, "on_each_pair's_order": {"agree": 10, "disagree": 0}, "mean_difference": 0.068, "mean_absolute_difference_as_percent_of_the_mean_size": 2.2, "mean_absolute_difference_in_changes_between_members_as_percent_of_their_mean_size": 5.8}, "RPBE against r²SCAN": {"on_each_member's_sign": {"agree": 5, "disagree": 0}, "on_each_pair's_order": {"agree": 10, "disagree": 0}, "mean_difference": -0.978, "mean_absolute_difference_as_percent_of_the_mean_size": 26.0, "mean_absolute_difference_in_changes_between_members_as_percent_of_their_mean_size": 10.0}}}]}